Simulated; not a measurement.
{"formula": "PuZn2P2", "space_group": "P-3m1", "property": "plasma frequency and Fermi velocity", "method": {"name": "r²SCAN", "program": "The DFT code and BoltzTraP2 26.3.1", "known_error": "In our tests on 28 metals, its plasma frequencies missed the measured ones by 13% in the median and were mostly too high, most of all in the magnets Fe and FeSn, at 1.7 and 2.6 times the measured."}, "notes": ["BoltzTraP2 interpolated the bands from 1887 irreducible k-points. The sums over the Fermi surface are at 300 K, without spin–orbit coupling. The plasma frequency is Drude's, unscreened. All electrons are taken to have one mean free path λ, which isn't calculated. Correlations that make electrons heavier are left out.", "In reality an actinide's 5f bands are much changed by spin–orbit coupling and by correlation, which are left out, so these figures are only a rough guide wherever those bands reach the Fermi level.", "These are the figures of the magnetic order that is given, and can change much with that order.", "The remaining notes are on the crystal's structure and ground state.", "A partly filled 5f shell has several states in r²SCAN, and a calculation can end in one that is up to 0.1 eV per atom above the lowest, with another gap and another ranking of the magnetic orders. In our tests, r²SCAN's volumes for metals with moments on plutonium ran from 6% too small to 10% too large.", "The ground state's moments on plutonium are the spins alone, without the orbital moments that spin–orbit coupling brings. The real moments on plutonium, and their order, may be quite different, and in many such metals they vanish.", "DFT can miss strong correlation in the 5f bands of plutonium, so the real states at the Fermi level may be quite different.", "r²SCAN can give a metal moments that are too large, or that the real one lacks, and can choose the wrong order."], "caution": "Some of these results are doubtful; see the notes after them.", "values": {"plasma_frequency_eV": 1.11, "rms_fermi_velocity_1e5_m_per_s": 2.24, "resistivity_times_mean_free_path_1e-16_ohm_m2": 97.9, "lowest_plasma_frequency_eV": 0.82, "highest_plasma_frequency_eV": 1.23, "resistivity_times_mean_free_path_along_best_axis_1e-16_ohm_m2": 81.3, "resistivity_times_mean_free_path_along_worst_axis_1e-16_ohm_m2": 165, "spin_polarisation_of_current_percent": 32}, "structure": {"cell": {"a": 4.026, "c": 6.698}, "sites": [["Pu", "1a", 0, 0, 0], ["Zn", "2d", "1/3", "2/3", 0.3632], ["P", "2d", "1/3", "2/3", 0.7361]], "relaxed_in": "r²SCAN", "starting_structure": "a calculated one, made by putting other elements into a structure from the Materials Project or the Crystallography Open Database and relaxing it with the learned potential PET-OMat"}, "ground_state": {"method": "r²SCAN", "program": "dft", "energy_above_hull_meV_per_atom": 0, "magnetic_order": "ferromagnetic"}, "notes_on_the_results": {"notes": ["The plasma frequency is 1.23 eV in the ab plane and 0.82 along c, with a root mean square of 1.11.", "The resistivity times λ is 81.3 × 10⁻¹⁶ Ω m² in the ab plane and 165 along c, with a harmonic mean of 97.9.", "The mean plasma frequency is 0.90 eV for the majority spin and 0.65 eV for the minority spin, which add in squares. In these sums the two spins have 0.14 and 0.04 states per eV and atom, with root-mean-square velocities of 2.08 and 2.71 × 10⁵ m/s. With one relaxation time, the current's spin polarisation is 32%, in favour of the majority spin.", "In this method it has few carriers, whose number rests on a slight overlap of the bands, so these figures are only rough.", "The remaining notes are on the crystal's structure and ground state.", "Spin–orbit coupling takes the ground state's density of states at the Fermi level from 0.19 to 0.15 per eV per atom."]}, "run_times": {"this_property": ["r²SCAN single point with band energies, 8 runs (5 atoms, 1,176 k-points, spin-polarised): from 20 s (bands at 264 k-points) to 34 s (bands at 944 k-points) on 16 vCPUs, summing to 3.5 min.", "BoltzTraP2, band interpolation and Boltzmann transport, 4 runs (5 atoms, 5 bands): from 4 s (664 irreducible k-points) to 25 s (1,887 irreducible k-points) on 4 vCPUs (AMD EPYC), summing to 40 s.", "Together these used 58 vCPU-minutes."]}}